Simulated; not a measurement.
{"formula": "C8H6O5Zn", "space_group": "Pca2_1", "property": "refractive index and optical absorption", "method": {"name": "r²SCAN+rVV10 by independent particles, moved to HSE06's gap, without excitons, local fields, phonons or spin–orbit coupling", "program": "dft", "known_error": "In our tests on 54 crystals with direct gaps over 1.2 eV, it missed the refractive index measured below the gap by 3% on average, while Abbe numbers were about a quarter too high, and absorption near the edge was often only half the measured."}, "notes": ["Local fields would lower the index and the absorption most for light polarised perpendicular to its layers. In our tests on four layered semiconductors, that index less the one within the layers was 0.2 to 0.6 too high, so a large birefringence may be half the real one, and a small one many times too small or of the wrong sign.", "Coordinates of k are in the reciprocal axes of the conventional cell.", "The remaining notes are on the crystal's structure and ground state.", "The gap in r²SCAN+rVV10 is typically 20 to 30% too narrow, by our tests."], "values": {"refractive_index_at_long_wavelengths": 1.73, "electronic_permittivity": 3.0, "refractive_index_at_589_nm": 1.78, "refractive_index_at_589_nm_by_polarisation": {"along a": 1.62, "along b": 1.78, "along c": 1.92}, "birefringence_at_long_wavelengths": 0.259, "birefringence_at_589_nm": 0.299, "abbe_number": 22, "onset_of_direct_absorption_at_1_per_μm_eV": 4.66, "onset_above_band_gap_eV": 0.0, "onset_of_direct_absorption_at_10_per_μm_eV": 4.77, "direct_absorption_at_589_nm_per_μm": 0, "efficiency_of_an_ideal_solar_cell_0.5_μm_thick_by_direct_absorption_percent": 0.0}, "structure": {"cell": {"a": 8.279, "b": 5.947, "c": 16.781}, "sites": [["Zn", "4a", 0.1414, 0.0962, -0.0004], ["H", "4a", -0.0015, 0.4526, 0.4053], ["H", "4a", 0.0419, 0.595, 0.6514], ["H", "4a", 0.0809, 0.76, 0.7859], ["H", "4a", 0.1391, 0.3834, 0.5274], ["H", "4a", 0.1686, 0.9915, 0.2573], ["H", "4a", 0.19, 0.5132, 0.0251], ["C", "4a", 0.0082, 0.5009, 0.7042], ["C", "4a", 0.0149, 0.5259, 0.3468], ["C", "4a", 0.0299, 0.5937, 0.7792], ["C", "4a", 0.0594, 0.7132, 0.1963], ["C", "4a", 0.083, 0.8139, 0.1164], ["C", "4a", 0.0886, 0.7358, 0.339], ["C", "4a", 0.1105, 0.8294, 0.2638], ["C", "4a", 0.1558, 0.8524, 0.4097], ["O", "4a", 0.0498, 0.7017, 0.0542], ["O", "4a", 0.088, 0.8412, 0.4774], ["O", "4a", 0.1386, 0.0124, 0.1121], ["O", "4a", 0.213, 0.9582, 0.9003], ["O", "4a", 0.2539, 0.3899, 0.0019]], "relaxed_in": "r²SCAN+rVV10", "starting_structure": "a measured one from the Crystallography Open Database"}, "ground_state": {"method": "r²SCAN+rVV10", "program": "dft", "energy_above_hull_meV_per_atom": 151, "magnetic_order": "none"}, "notes_on_the_results": {"notes": ["Every transition is moved up by 0.77 eV, which makes the least direct gap 4.66 eV, as in HSE06. That is also its band gap.", "The transition across r²SCAN+rVV10's least direct gap, at the zone-boundary point k = (0, 0.5, 0), is weak: its Kane energy 2|p|²/m is 0.85 eV, as a mean over polarisations (0.37 along a, 0.00 along b and 2.2 along c). That is summed over the 2 transitions within about 0.03 eV of the lowest. The first transition at that point whose mean Kane energy is 1 eV or more lies 0.16 eV higher.", "The polarisations' onsets lie close together: their spread, from where one reaches 1 per μm to where all do, is 0.02 eV.", "Up to 12 eV, the mean ε₂, smoothed by 0.1 eV, has peaks of 6.3 at 5.2 eV, 2.0 at 6.0 eV, 1.5 at 7.0 eV and 1.4 at 8.1 eV.", "The onsets share the error of HSE06's gap. In our tests on crystals other than halides to which it gave 4 to 6 eV, HSE06 missed 14 measured band gaps by 0.4 eV on average, nearly always too narrow, and 28 edges of absorption by as much, either way."]}, "run_times": {"this_property": ["HSE06 single point with band energies (80 atoms, 8 k-points, bands at 5 k-points): 70 s on 32 vCPUs (Intel Xeon).", "r²SCAN+rVV10 single point with independent-particle optics (80 atoms, 24 k-points, 12-point k-mesh for the optics, 357 bands, k·p interpolation between the k-points): 95 s on 16 vCPUs (Intel Xeon).", "r²SCAN+rVV10 single point with independent-particle optics (80 atoms, 24 k-points, 1 k-point for the optics, 122 empty bands): 72 s on 16 vCPUs (Intel Xeon).", "Together these used 82 vCPU-minutes."]}}